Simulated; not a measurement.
{"material": "amorphous SiO₂/largely crystalline HfO₂ with an oxide layer of 75% Li and 25% Ca", "family": "dipole layers between amorphous silica and largely crystalline hafnia", "design": {"dopant": "Li", "codopant": "Ca", "share": 25}, "added_cations_1e14_per_cm2": {"Ca": 1.81, "Li": 5.44}, "method": "Learned potentials made this structure. NEP89 quenched the two films, and PET-MAD relaxed them, and then, with every mass set to 25 u, melted the middle of the stack at 5000 K, held it at 3200 K for 4.5 ps, cooled it to 1400 K in 9 ps and then to 100 K, and relaxed it. r²SCAN at 500 eV (PAW, Γ point, dipole correction) then relaxed it for up to 12 steps, towards 0.12 eV/Å. Atoms tagged 0 stayed where the potentials put them, and those tagged 2 moved as one body. The undoped stacks' and crystalline oxides' values were calculated beforehand in the DFT code, with the same PAW files. A threshold shift is the vacuum step of a blank, which is the same stack with a layer of HfO₂, less this stack's.", "check_against_measurements": "This method missed its check: for six elements, differences between mean shifts were 0.32 V off, where 0.25 was allowed and predicting no change gives 0.44. That supports a large change's direction, and not its size. The other quantities are unchecked. No measured shift was compared for Ca. No measured shift was compared for Li.", "limits": "There is no silicon channel, gate metal or fixed charge, and the layer was put at the interface by hand. The potentials have no explicit long-range electrostatics. PET-MAD's energies favour large dipoles more than r²SCAN's do, so it probably exaggerates differences between layers. The slab's free faces can set its gap. The melt's height is fixed by an assumed volume for each oxide, which the added thickness mostly repeats.", "note": "This is one small glass. Its step scatters from glass to glass by 0.6 to 1.2 V, depending on the layer, so only the mean of many is a prediction. A state's shares are as the DFT code divides it among the atoms, and another division would give other shares.", "zero_of_the_shifts": "The blank only adds HfO₂ to HfO₂, which should shift nothing, yet its vacuum step lies 0.26 ± 0.05 V from that of the stack with no layer, for an unknown cause. So the zero of these shifts is unsure by about that much, and those from the blank were mostly more negative than the measured ones.", "threshold_shift_of_all_cells_V": {"mean": -0.872, "standard_error": 0.086, "cells": 127, "mean_from_the_stack_with_no_layer": -0.613}, "r2SCAN": {"vacuum_step_hafnia_less_silica_eV": -1.644, "slab_gap_eV": 2.93, "highest_filled_state_shares": {"O": 0.94, "Si": 0.04, "Hf": 0.0, "Li": 0.02, "Ca": 0.0}, "lowest_empty_state_shares": {"O": 0.4, "Si": 0.0, "Hf": 0.6, "Li": 0.0, "Ca": 0.0}, "threshold_shift_V": -0.252, "largest_force_left_eV_per_angstrom": 0.094, "dopants": {"Ca": {"effective_coordination_number": 5.7, "oxygen_bond_angstrom": 2.373, "share_of_its_oxygens_on_Si": 0.25, "share_of_its_oxygens_on_Hf": 0.83}, "Li": {"effective_coordination_number": 2.43, "oxygen_bond_angstrom": 1.904, "share_of_its_oxygens_on_Si": 0.85, "share_of_its_oxygens_on_Hf": 0.23}}, "Si_O_Si_bridges": 40, "oxygens_on_one_Si": 17, "O_O_bonds": 0}, "structure_from_the_learned_potentials": {"cell_angstrom": [10.5, 10.5, 28.0], "elements": "O O O O Si Si O Si Si Si Si O O Si O O O O Si O O O Si O O O Si Si O Si Si Si Si O O O O Si O O O Si O Si O O O O Si O O O O O O Si Si O Si O O O O O Si O O O O Si O O Hf O O O O O O O O O O O O O O Hf O Hf O Hf O O Hf O O O O O Hf Hf O Hf O O O O O Hf O Hf Hf Hf O Hf O Hf O Hf O O O O O O Hf Hf Hf O Hf O O O Hf Hf Hf O O O O Hf Hf O O Li Ca Li Li O Li Li O Li O O Ca", "tags": "1110011010111111010010010010010001010111011110111000001101001110101001011121111211222112221122121211212122222221122212121212111222121121211211121111111111111", "positions_angstrom": [[1.84, 3.248, 10.905], [9.462, 7.576, 17.635], [10.438, 5.01, 14.574], [1.158, 9.436, 7.457], [10.282, 9.322, 8.263], [5.43, 6.185, 12.425], [2.395, 3.871, 13.434], [3.871, 9.848, 6.771], [9.714, 3.58, 14.141], [7.702, 5.45, 6.722], [4.047, 0.097, 9.649], [4.677, 1.242, 12.589], [1.433, 5.822, 11.124], [9.43, 6.051, 18.145], [6.894, 10.415, 13.523], [8.443, 4.377, 13.138], [6.388, 6.367, 6.523], [1.956, 1.346, 12.817], [8.786, 3.986, 9.115], [4.925, 8.612, 6.601], [10.293, 4.398, 9.534], [4.45, 1.598, 9.092], [5.206, 7.167, 7.284], [7.006, 2.292, 12.335], [5.641, 7.363, 8.849], [8.546, 9.056, 5.683], [3.272, 0.41, 12.598], [4.771, 2.083, 7.579], [7.656, 3.997, 5.988], [1.309, 4.577, 10.087], [1.164, 9.407, 5.845], [3.706, 4.853, 8.179], [9.131, 0.048, 6.086], [4.743, 4.773, 9.371], [3.899, 6.18, 7.244], [8.032, 3.628, 10.503], [9.299, 10.493, 7.715], [7.059, 2.589, 15.801], [1.802, 0.195, 16.182], [1.696, 8.031, 12.222], [9.624, 7.906, 7.802], [8.306, 9.999, 12.685], [3.455, 7.696, 10.347], [7.442, 3.838, 12.026], [5.337, 9.65, 10.091], [0.422, 7.996, 5.437], [3.074, 0.061, 10.948], [5.888, 7.398, 11.431], [5.049, 7.979, 10.188], [3.931, 3.467, 7.347], [6.352, 2.299, 7.447], [4.395, 0.877, 6.536], [0.125, 0.099, 5.379], [2.744, 9.601, 5.586], [9.421, 0.499, 13.343], [1.518, 2.905, 12.51], [9.46, 7.758, 6.167], [8.207, 10.441, 11.143], [7.792, 2.586, 6.793], [8.871, 6.288, 5.946], [5.9, 6.487, 13.905], [6.066, 4.735, 11.949], [8.698, 8.46, 12.798], [8.246, 1.367, 5.804], [6.123, 1.349, 13.322], [8.867, 2.793, 8.004], [10.39, 3.044, 12.586], [2.251, 5.004, 8.878], [7.91, 5.144, 8.328], [2.59, 6.918, 11.548], [3.472, 9.816, 8.359], [0.009, 9.326, 9.816], [1.996, 4.878, 15.113], [1.938, 7.996, 17.158], [1.426, 9.604, 22.618], [2.001, 6.783, 14.664], [0.258, 9.989, 18.574], [7.009, 1.459, 17.04], [9.163, 0.098, 16.306], [6.668, 6.105, 22.621], [0.391, 2.566, 14.916], [1.688, 4.398, 17.077], [1.74, 7.853, 20.801], [9.484, 9.608, 22.568], [9.48, 6.113, 22.576], [8.478, 2.784, 15.068], [5.534, 6.509, 17.988], [5.521, 0.856, 22.189], [4.271, 4.363, 20.608], [8.113, 6.109, 21.099], [0.52, 9.106, 14.6], [2.35, 8.7, 15.165], [4.27, 0.856, 20.603], [6.996, 4.358, 20.805], [5.428, 6.468, 15.81], [6.995, 0.857, 20.805], [2.713, 9.467, 19.018], [4.226, 6.116, 22.566], [4.23, 8.004, 16.129], [9.311, 4.547, 17.584], [5.524, 4.357, 22.193], [1.993, 0.757, 18.073], [6.994, 7.858, 20.807], [0.718, 3.858, 18.611], [1.744, 0.856, 20.801], [9.523, 0.857, 20.615], [9.482, 2.607, 22.57], [6.669, 9.608, 22.621], [1.741, 4.36, 20.795], [2.858, 9.605, 21.085], [4.227, 9.608, 22.558], [9.144, 0.728, 18.181], [0.069, 0.573, 15.015], [0.278, 0.855, 22.196], [9.522, 4.36, 20.616], [5.52, 7.857, 22.193], [8.291, 2.52, 19.024], [0.279, 4.356, 22.196], [7.071, 7.829, 16.261], [0.276, 7.854, 22.199], [5.515, 9.261, 18.427], [1.425, 6.102, 22.619], [7.994, 9.721, 18.95], [1.425, 2.609, 22.612], [3.971, 5.11, 15.869], [0.244, 1.994, 17.968], [3.883, 7.897, 18.195], [2.861, 6.107, 21.088], [8.111, 9.607, 21.097], [4.228, 2.608, 22.557], [7.222, 4.05, 18.411], [6.669, 2.607, 22.617], [2.423, 2.686, 19.007], [3.968, 1.021, 17.608], [8.113, 2.607, 21.095], [7.116, 8.006, 18.163], [2.86, 2.609, 21.083], [2.94, 6.322, 19.009], [5.632, 2.961, 18.828], [9.523, 7.854, 20.615], [0.308, 5.997, 18.988], [0.806, 8.084, 18.718], [5.575, 0.93, 18.54], [4.27, 7.856, 20.605], [6.667, 4.054, 16.489], [9.161, 8.703, 10.859], [10.433, 7.175, 13.52], [7.087, 0.031, 9.821], [4.578, 3.919, 10.872], [3.804, 6.078, 12.29], [7.77, 9.348, 15.35], [9.318, 1.564, 11.727], [5.93, 2.096, 14.74], [1.492, 9.291, 10.849], [3.335, 9.749, 13.677], [7.937, 6.075, 18.942], [3.88, 4.363, 18.083]]}, "structure_after_r2SCAN": {"cell_angstrom": [10.5, 10.5, 28.0], "elements": "O O O O Si Si O Si Si Si Si O O Si O O O O Si O O O Si O O O Si Si O Si Si Si Si O O O O Si O O O Si O Si O O O O Si O O O O O O Si Si O Si O O O O O Si O O O O Si O O Hf O O O O O O O O O O O O O O Hf O Hf O Hf O O Hf O O O O O Hf Hf O Hf O O O O O Hf O Hf Hf Hf O Hf O Hf O Hf O O O O O O Hf Hf Hf O Hf O O O Hf Hf Hf O O O O Hf Hf O O Li Ca Li Li O Li Li O Li O O Ca", "tags": "1110011010111111010010010010010001010111011110111000001101001110101001011121111211222112221122121211212122222221122212121212111222121121211211121111111111111", "positions_angstrom": [[1.864, 3.366, 10.941], [9.33, 7.936, 17.584], [10.368, 5.252, 14.491], [1.158, 9.436, 7.457], [10.282, 9.322, 8.263], [5.37, 6.305, 12.431], [2.348, 4.015, 13.47], [3.871, 9.848, 6.771], [9.632, 3.824, 14.078], [7.702, 5.45, 6.722], [4.014, 0.117, 9.643], [4.578, 1.456, 12.561], [1.403, 5.938, 11.07], [9.299, 6.404, 18.074], [6.777, 10.636, 13.524], [8.391, 4.577, 13.042], [6.388, 6.367, 6.523], [1.873, 1.484, 12.812], [8.786, 3.986, 9.115], [4.925, 8.612, 6.601], [10.286, 4.402, 9.547], [4.45, 1.598, 9.092], [5.206, 7.167, 7.284], [6.92, 2.465, 12.335], [5.641, 7.363, 8.849], [8.546, 9.056, 5.683], [3.204, 0.572, 12.571], [4.771, 2.083, 7.579], [7.656, 3.997, 5.988], [1.295, 4.652, 10.087], [1.164, 9.407, 5.845], [3.706, 4.853, 8.179], [9.131, 0.048, 6.086], [4.736, 4.771, 9.375], [3.899, 6.18, 7.244], [8.004, 3.668, 10.494], [9.299, 10.493, 7.715], [6.938, 2.924, 15.751], [1.694, 0.482, 16.156], [1.664, 8.154, 12.191], [9.624, 7.906, 7.802], [8.193, 10.247, 12.666], [3.44, 7.766, 10.316], [7.372, 3.986, 11.978], [5.314, 9.698, 10.09], [0.422, 7.996, 5.437], [3.033, 0.155, 10.94], [5.857, 7.496, 11.435], [5.038, 8.031, 10.161], [3.931, 3.467, 7.347], [6.352, 2.299, 7.447], [4.395, 0.877, 6.536], [0.125, 0.099, 5.379], [2.744, 9.601, 5.586], [9.287, 0.761, 13.328], [1.474, 3.06, 12.528], [9.46, 7.758, 6.167], [8.117, 10.677, 11.119], [7.792, 2.586, 6.793], [8.871, 6.288, 5.946], [5.843, 6.604, 13.912], [5.993, 4.866, 11.921], [8.59, 8.709, 12.782], [8.246, 1.367, 5.804], [6.009, 1.57, 13.322], [8.867, 2.793, 8.004], [10.351, 3.245, 12.552], [2.251, 5.004, 8.878], [7.91, 5.144, 8.328], [2.548, 7.032, 11.517], [3.472, 9.816, 8.359], [-0.039, 9.365, 9.824], [1.907, 5.126, 15.076], [1.814, 8.33, 17.112], [1.291, 9.97, 22.572], [1.884, 7.028, 14.653], [0.127, 10.326, 18.543], [6.896, 1.82, 17.012], [9.042, 0.392, 16.266], [6.533, 6.472, 22.574], [0.268, 2.801, 14.889], [1.54, 4.727, 17.041], [1.605, 8.22, 20.755], [9.349, 9.975, 22.522], [9.345, 6.479, 22.529], [8.357, 3.114, 15.034], [5.423, 6.834, 17.975], [5.386, 1.222, 22.143], [4.136, 4.729, 20.562], [7.978, 6.475, 21.052], [0.44, 9.371, 14.518], [2.246, 8.933, 15.12], [4.136, 1.222, 20.557], [6.861, 4.724, 20.759], [5.34, 6.718, 15.801], [6.86, 1.223, 20.758], [2.588, 9.812, 18.966], [4.092, 6.482, 22.52], [4.118, 8.253, 16.081], [9.166, 4.903, 17.512], [5.39, 4.724, 22.146], [1.864, 1.094, 18.02], [6.86, 8.224, 20.761], [0.566, 4.192, 18.566], [1.609, 1.222, 20.754], [9.388, 1.223, 20.568], [9.347, 2.973, 22.523], [6.534, 9.974, 22.574], [1.606, 4.726, 20.749], [2.724, 9.971, 21.038], [4.093, 9.974, 22.512], [9.017, 1.074, 18.122], [-0.031, 0.81, 14.976], [0.143, 1.222, 22.149], [9.387, 4.726, 20.569], [5.385, 8.223, 22.147], [8.181, 2.888, 18.978], [0.144, 4.722, 22.15], [6.935, 8.148, 16.23], [0.141, 8.22, 22.153], [5.382, 9.604, 18.361], [1.29, 6.468, 22.573], [7.849, 10.088, 18.91], [1.29, 2.975, 22.566], [3.852, 5.397, 15.87], [0.117, 2.327, 17.916], [3.768, 8.238, 18.135], [2.726, 6.473, 21.041], [7.976, 9.974, 21.051], [4.093, 2.974, 22.511], [7.097, 4.404, 18.361], [6.534, 2.973, 22.57], [2.279, 3.045, 18.974], [3.843, 1.388, 17.592], [7.978, 2.973, 21.049], [6.995, 8.352, 18.122], [2.725, 2.975, 21.036], [2.792, 6.691, 18.968], [5.521, 3.307, 18.797], [9.388, 8.22, 20.568], [0.164, 6.341, 18.937], [0.691, 8.423, 18.676], [5.456, 1.278, 18.502], [4.135, 8.222, 20.559], [6.525, 4.393, 16.433], [9.001, 8.953, 10.823], [10.338, 7.42, 13.455], [6.937, 0.354, 9.845], [4.453, 4.005, 10.916], [3.743, 6.206, 12.31], [7.665, 9.639, 15.297], [9.241, 1.794, 11.688], [5.811, 2.372, 14.713], [1.426, 9.405, 10.848], [3.3, 9.932, 13.663], [7.825, 6.43, 18.899], [3.737, 4.69, 18.069]]}, "run_times": ["melt and quench of 2 cells with the learned potential PET-MAD, 64 runs (157 atoms): 1,968 to 5,883 s each on 4 vCPUs (AMD EPYC, Intel Xeon).", "r²SCAN relaxation, 127 runs (157 atoms): 94 to 970 s each on 16 vCPUs (AMD EPYC, Intel Xeon).", "HSE06 single point, 4 runs (157 atoms): 369 to 795 s each on 16 vCPUs (AMD EPYC, Intel Xeon)."]}